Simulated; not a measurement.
{"formula": "Ca2Zn4InGe3", "space_group": "P-4m2", "property": "Bader charges", "method": {"name": "r²SCAN, with Bader's analysis of the density", "program": "our DFT code", "known_error": "In our tests on over 100 crystals, our DFT code's and VASP's mean charges of an element differed by 0.01 e in the median, and by about 0.3 e at most, in perchlorates, where our DFT code's match a calculation with all the electrons."}, "notes": ["Sites are numbered by element in the order of the structure's list, and are given only where an element's atoms differ by 0.05 e or more.", "A Bader charge is not an oxidation state: in a salt it's usually smaller, and in an alloy it also counts how the atoms share the space.", "Our own script averages the atoms' charges, and gives any maximum of the density on a bond between two like atoms of a non-metal or metalloid to those atoms.", "Electrons between the atoms, as in an electride, count as an atom's unless the density has a maximum there."], "structure": {"cell": {"a": 4.263, "c": 10.92}, "sites": [["Ca", "2g", 0, 0.5, 0.2378], ["Zn", "1a", 0, 0, 0], ["Zn", "1b", 0.5, 0.5, 0], ["Zn", "2g", 0, 0.5, 0.6466], ["In", "1c", 0.5, 0.5, 0.5], ["Ge", "1d", 0, 0, 0.5], ["Ge", "2g", 0, 0.5, 0.8673]], "relaxed_in": "r²SCAN", "starting_structure": "a calculated one from the Alexandria database"}, "values": {"mean_charges_e": {"Ca": 1.42, "Zn": -0.01, "In": -0.1, "Ge": -0.9}, "charges_of_unlike_sites_e": {"Zn1": 0.16, "Zn2": 0.15, "Zn3": -0.18, "Ge1": -0.64, "Ge2": -1.03}, "mean_basin_volumes_Å3": {"Ca": 14.8, "Zn": 17.4, "In": 23.8, "Ge": 25.2}}, "ground_state": {"method": "r²SCAN", "program": "our DFT code", "energy_above_hull_meV_per_atom": 19, "magnetic_order": "none"}, "run_times": {"this_property": ["Our DFT code, r²SCAN single point with Bader charges (10 atoms, 432 k-points): 42 s on 4 vCPUs (AMD EPYC)."]}}